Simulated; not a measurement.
{"formula": "Nb5Rh4Pt", "space_group": "P4/mmm", "property": "relaxed structure and formation energy", "method": {"name": "r²SCAN", "program": "dft", "known_error": "On alloys and other crystals with few anions or none in our tests, it missed measured formation enthalpies by 0.05 eV per atom and volumes by 1.5% on average. Its competing phases and elements may have used any of our builds. Put on one zero, their energies agreed within 0.13 meV per atom in nine of ten, but about one magnetic run in fifty ended in another state."}, "notes": ["A learned potential took the relaxation's first steps, and DFT finished it. No distortion of lower symmetry was looked for, except any that an order of spins or orbitals brings, so the crystal may be unstable against one.", "The values with spin–orbit coupling rest on a further run, with no atom moved. All the others leave it out.", "The hull is built from a list of measured and predicted phases of these elements, in the same method. Most of those were relaxed by a learned potential and then loosely by DFT, which in a few left the potential's cell as it was.", "In our tests the cohesive energies of 22 transition metals missed by 0.4 eV per atom on average, and a compound carries its elements' errors in proportion.", "The states at the Fermi level are averaged over about 0.1 eV.", "A label such as Nb1 counts that element's sites, in the structure's order.", "The formation energy is relative to bcc Nb, fcc Rh and fcc Pt.", "Our list of phases has no other structure of this formula, so none was compared."], "values": {"formation_energy_eV_per_atom": -0.502, "energy_above_hull_meV_per_atom": 12, "cohesive_energy_eV_per_atom": 6.46, "band_gap_eV": 0.0, "states_at_fermi_level_per_eV_per_atom": 0.8, "unenhanced_sommerfeld_coefficient_mJ_per_K2_per_mol_of_atoms": 1.87, "density_g_per_cm3": 11.31, "volume_Å3_per_atom": 15.73, "magnetic_order": "none", "formation_energy_with_spin_orbit_eV_per_atom": -0.5, "band_gap_with_spin_orbit_eV": 0.0, "states_at_fermi_level_with_spin_orbit_per_eV_per_atom": 0.8, "dimensions_of_bonding": 3, "is_polar": false, "nearest_neighbours_Å": {"Nb–Rh": 2.78, "Pt–Pt": 2.84}, "neighbours": {"Nb1": "8 Rh at 2.78 Å and 4 Nb at 2.84 Å [cuboctahedron]", "Nb2": "8 Rh at 2.79 Å and 4 Nb at 2.84 Å [cuboctahedron]", "Nb3": "4 Rh at 2.78 Å, 4 Nb at 2.84 Å and 4 Pt at 2.87 Å [cuboctahedron]", "Rh1": "8 Nb (4 at 2.78 and 4 at 2.79 Å) and 4 Rh at 2.84 Å [cuboctahedron]", "Rh2": "8 Nb (4 at 2.78 and 4 at 2.79 Å) and 4 Rh at 2.84 Å [cuboctahedron]", "Pt": "4 Pt at 2.84 Å and 8 Nb at 2.87 Å [cuboctahedron]"}, "shortest_distances_of_other_pairs_Å": {"Rh–Pt": 3.97}, "lowest_mixture_of_other_formulas": [{"formula": "Nb2RhPt", "space_group": "P4/mmm", "share_of_atoms": 0.4, "formation_energy_eV_per_atom": -0.609, "structure_is_from": "Alexandria"}, {"formula": "Nb2Rh", "space_group": "P4_2/mnm", "share_of_atoms": 0.36, "formation_energy_eV_per_atom": -0.365, "structure_is_from": "Alexandria"}, {"formula": "NbRh3", "space_group": "P6_3/mmc", "share_of_atoms": 0.24, "formation_energy_eV_per_atom": -0.582, "structure_is_from": "the Materials Project"}], "energy_above_that_mixture_meV_per_atom": 12}, "structure": {"cell": {"a": 2.838, "c": 19.538}, "sites": [["Nb", "1a", 0, 0, 0], ["Nb", "2g", 0, 0, 0.1978], ["Nb", "2g", 0, 0, 0.3952], ["Rh", "2h", 0.5, 0.5, 0.0986], ["Rh", "2h", 0.5, 0.5, 0.2969], ["Pt", "1d", 0.5, 0.5, 0.5]], "relaxed_in": "r²SCAN", "before_relaxation": {"source": "a calculated one from the Alexandria database", "space_group": "P4/mmm", "cell": {"a": 2.867, "c": 19.617}, "sites": [["Nb", "1a", 0, 0, 0], ["Nb", "2g", 0, 0, 0.1981], ["Nb", "2g", 0, 0, 0.3954], ["Rh", "2h", 0.5, 0.5, 0.0988], ["Rh", "2h", 0.5, 0.5, 0.2975], ["Pt", "1d", 0.5, 0.5, 0.5]]}}, "notes_on_the_results": {"notes": ["No lower state came from starting with parallel or opposed spins. The first, coarse run had moments, which died in the relaxation."]}, "run_times": {"relaxation_and_ground_state": ["The learned potential PET-MAD, first guess at the structure, which DFT may not use (10 atoms): 8 s on 4 vCPUs (AMD EPYC).", "r²SCAN single point, 12 runs: from 12 s (10 atoms, 196 k-points, light settings) to 34 s (20 atoms, 98 k-points, spin-polarised, light settings) on 4 vCPUs (AMD EPYC), summing to 3.8 min.", "r²SCAN single point (20 atoms, 121 k-points, spin-polarised, light settings): 10 s on 16 vCPUs (AMD EPYC).", "r²SCAN relaxation, 3 runs (10 atoms): from 13 s to 16 s (both of those: 242 k-points, spin-polarised, 5 steps) on 16 vCPUs (AMD EPYC), summing to 42 s.", "r²SCAN single point with band energies (10 atoms, 288 k-points, bands at 155 k-points): 10 s on 16 vCPUs (AMD EPYC).", "r²SCAN single point with density of states (10 atoms, 100 k-points, 800-point k-mesh for the density of states): 18 s on 4 vCPUs (AMD EPYC).", "r²SCAN+SOC single point with density of states (10 atoms, 100 k-points, 800-point k-mesh for the density of states): 36 s on 16 vCPUs (AMD EPYC).", "Together these used 43 vCPU-minutes."]}}